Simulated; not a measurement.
{"formula": "AgCu2AlSe4", "space_group": "I-42m", "property": "plasma frequency and Fermi velocity", "method": {"name": "r²SCAN", "program": "The DFT code and BoltzTraP2 26.3.1", "known_error": "In our tests on 28 metals, its plasma frequencies missed the measured ones by 13% in the median and were mostly too high, most of all in the magnets Fe and FeSn, at 1.7 and 2.6 times the measured."}, "notes": ["BoltzTraP2 interpolated the bands from 114 irreducible k-points. The sums over the Fermi surface are at 300 K, without spin–orbit coupling. The plasma frequency is Drude's, unscreened. All electrons are taken to have one mean free path λ, which isn't calculated. Correlations that make electrons heavier are left out."], "structure": {"cell": {"a": 5.727, "c": 10.889}, "sites": [["Ag", "2a", 0, 0, 0], ["Cu", "4d", 0, 0.5, 0.25], ["Al", "2b", 0, 0, 0.5], ["Se", "8i", 0.2354, 0.2354, 0.3664]], "relaxed_in": "r²SCAN", "starting_structure": "a calculated one from the Alexandria database"}, "values": {"plasma_frequency_eV": 2.82, "rms_fermi_velocity_1e5_m_per_s": 2.84, "resistivity_times_mean_free_path_1e-16_ohm_m2": 20.0, "lowest_plasma_frequency_eV": 2.7, "highest_plasma_frequency_eV": 2.88, "resistivity_times_mean_free_path_along_best_axis_1e-16_ohm_m2": 19.3, "resistivity_times_mean_free_path_along_worst_axis_1e-16_ohm_m2": 21.6}, "ground_state": {"method": "r²SCAN", "program": "dft", "energy_above_hull_meV_per_atom": 47, "magnetic_order": "none"}, "notes_on_the_results": {"notes": ["The plasma frequency is 2.88 eV in the ab plane and 2.70 along c, with a root mean square of 2.82. On their own k-mesh, these sums have 0.84 states per eV and atom at the Fermi level.", "The resistivity times λ is 19.3 × 10⁻¹⁶ Ω m² in the ab plane and 21.6 along c, with a harmonic mean of 20.0."]}, "run_times": {"this_property": ["r²SCAN single point with band energies, 2 runs (8 atoms, 245 k-points): 21 s (bands at 50 k-points) and 30 s (bands at 114 k-points) on 4 vCPUs (AMD EPYC).", "r²SCAN single point with band energies (8 atoms, 245 k-points, bands at 320 k-points): 23 s on 16 vCPUs (AMD EPYC).", "BoltzTraP2, band interpolation and Boltzmann transport, 2 runs (8 atoms, 4 bands): 3 s (50 irreducible k-points) and 3 s (114 irreducible k-points) on 4 vCPUs (AMD EPYC).", "Together these used 9.9 vCPU-minutes."]}}